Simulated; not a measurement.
{"material": "amorphous SiO₂/largely crystalline HfO₂ with an oxide layer of 50% Ce and 50% Y", "family": "dipole layers between amorphous silica and largely crystalline hafnia", "design": {"dopant": "Y", "codopant": "Ce", "share": 50}, "added_cations_1e14_per_cm2": {"Ce": 3.63, "Y": 3.63}, "method": "Learned potentials made this structure. NEP89 quenched the two films, and PET-MAD relaxed them, and then, with every mass set to 25 u, melted the middle of the stack at 5000 K, held it at 3200 K for 4.5 ps, cooled it to 1400 K in 9 ps and then to 100 K, and relaxed it. r²SCAN at 500 eV (PAW, Γ point, dipole correction) then relaxed it for up to 12 steps, towards 0.12 eV/Å. Atoms tagged 0 stayed where the potentials put them, and those tagged 2 moved as one body. The undoped stacks' and crystalline oxides' values were calculated beforehand in the DFT code, with the same PAW files. A threshold shift is the vacuum step of a blank, which is the same stack with a layer of HfO₂, less this stack's.", "check_against_measurements": "This method missed its check: for six elements, differences between mean shifts were 0.32 V off, where 0.25 was allowed and predicting no change gives 0.44. That supports a large change's direction, and not its size. The other quantities are unchecked. No measured shift was compared for Ce. Measured with Y alone, in other stacks: −0.14 V for 0.1 nm of its oxide, and −0.22 V for 0.7 nm (Zheng et al., IEEE Transactions on Electron Devices, 2022).", "limits": "There is no silicon channel, gate metal or fixed charge, and the layer was put at the interface by hand. The potentials have no explicit long-range electrostatics. PET-MAD's energies favour large dipoles more than r²SCAN's do, so it probably exaggerates differences between layers. The slab's free faces can set its gap. The melt's height is fixed by an assumed volume for each oxide, which the added thickness mostly repeats.", "note": "This is one small glass. Its step scatters from glass to glass by 0.6 to 1.2 V, depending on the layer, so only the mean of many is a prediction. A state's shares are as the DFT code divides it among the atoms, and another division would give other shares.", "zero_of_the_shifts": "The blank only adds HfO₂ to HfO₂, which should shift nothing, yet its vacuum step lies 0.26 ± 0.05 V from that of the stack with no layer, for an unknown cause. So the zero of these shifts is unsure by about that much, and those from the blank were mostly more negative than the measured ones.", "threshold_shift_of_all_cells_V": {"mean": -0.413, "standard_error": 0.062, "cells": 125, "mean_from_the_stack_with_no_layer": -0.145}, "r2SCAN": {"vacuum_step_hafnia_less_silica_eV": -0.457, "slab_gap_eV": 1.158, "highest_filled_state_shares": {"O": 0.96, "Si": 0.0, "Hf": 0.04, "Y": 0.0, "Ce": 0.0}, "lowest_empty_state_shares": {"O": 0.04, "Si": 0.0, "Hf": 0.0, "Y": 0.0, "Ce": 0.96}, "threshold_shift_V": -1.22, "largest_force_left_eV_per_angstrom": 0.108, "dopants": {"Ce": {"effective_coordination_number": 4.82, "oxygen_bond_angstrom": 2.207, "share_of_its_oxygens_on_Si": 0.32, "share_of_its_oxygens_on_Hf": 0.58}, "Y": {"effective_coordination_number": 5.57, "oxygen_bond_angstrom": 2.285, "share_of_its_oxygens_on_Si": 0.23, "share_of_its_oxygens_on_Hf": 0.77}}, "Si_O_Si_bridges": 44, "oxygens_on_one_Si": 8, "O_O_bonds": 0}, "structure_from_the_learned_potentials": {"cell_angstrom": [10.5, 10.5, 29.0], "elements": "O O O O Si O O Si Si Si O O Si O O O O Si Si O O O O O Si Si O Si O O O O O Si Si Si O Si Si Si Si O O O O O O Si O O O O O O O O O O Si Si Si O O Si O O Si O O O Si O O O Hf O O Hf O O O Hf O O Hf O Hf Hf O O O O Hf Hf Hf O O O Hf Hf O O O O O O O Hf Hf Hf Hf O O Hf Hf O O O O Hf O O Hf Hf O Hf O Hf O O O Hf O O O O O O Hf O O O O O O Y O O O O O Y Y Ce O O O O O Y O O Ce Ce Ce O", "tags": "0100101111100111011011101001101010000000011100100110101000010000011011102121121212222122211211122112222222111111122211111211211212121212222212111111111111111111111111", "positions_angstrom": [[6.782, 2.084, 7.295], [8.786, 8.226, 10.695], [2.41, 1.189, 8.092], [6.141, 0.869, 5.055], [0.429, 5.864, 12.201], [6.708, 7.78, 6.323], [4.334, 9.322, 9.438], [10.29, 3.027, 13.58], [9.797, 4.987, 9.526], [4.947, 7.895, 9.957], [5.058, 7.984, 17.371], [4.824, 8.987, 5.176], [7.979, 6.825, 6.741], [6.048, 3.22, 11.504], [4.542, 6.422, 9.407], [0.372, 5.585, 10.601], [10.348, 5.186, 7.977], [3.076, 10.478, 9.313], [8.024, 7.354, 9.564], [9.706, 1.882, 7.697], [10.344, 8.52, 16.401], [4.796, 7.9, 11.6], [8.379, 5.763, 9.809], [5.014, 4.557, 7.492], [6.445, 1.668, 11.248], [10.426, 5.354, 6.361], [1.465, 5.712, 5.909], [9.49, 2.109, 10.976], [1.946, 9.345, 9.215], [2.702, 5.34, 8.187], [9.524, 3.454, 10.072], [10.083, 3.88, 5.805], [0.021, 2.102, 12.242], [9.359, 0.531, 8.532], [7.016, 2.098, 5.682], [4.957, 0.007, 5.783], [5.346, 5.989, 5.233], [6.513, 0.741, 8.152], [1.21, 9.049, 7.815], [5.143, 7.518, 5.843], [9.977, 2.309, 6.151], [6.523, 7.906, 9.592], [9.806, 6.989, 12.695], [0.646, 2.615, 14.894], [9.336, 6.486, 5.866], [7.905, 10.429, 8.17], [3.201, 0.863, 10.626], [2.366, 6.455, 7.06], [0.948, 1.643, 5.816], [5.821, 0.755, 12.443], [6.191, 1.181, 9.705], [7.331, 5.355, 6.931], [8.758, 2.751, 14.147], [8.602, 1.874, 5.342], [4.072, 4.021, 10.139], [1.222, 7.476, 7.605], [6.362, 3.542, 5.282], [3.753, 7.246, 6.706], [2.174, 0.802, 6.496], [5.555, 6.972, 12.698], [5.979, 4.816, 6.212], [10.334, 9.829, 8.091], [5.356, 10.391, 7.381], [4.13, 4.898, 8.808], [1.809, 9.721, 6.468], [1.766, 6.582, 12.684], [4.621, 4.001, 11.699], [3.577, 0.885, 5.675], [9.748, 0.835, 10.052], [5.078, 5.394, 12.474], [8.516, 7.899, 12.272], [8.545, 7.534, 8.061], [7.624, 5.571, 22.118], [9.364, 4.153, 19.646], [2.372, 6.69, 22.415], [3.397, 4.248, 16.139], [3.617, 3.127, 12.589], [9.374, 1.438, 22.416], [5.456, 7.489, 14.22], [7.622, 8.097, 21.926], [6.646, 9.631, 15.732], [4.122, 4.106, 23.515], [4.114, 2.85, 21.932], [5.872, 8.063, 23.878], [2.372, 1.441, 22.416], [2.487, 1.457, 20.284], [5.874, 6.689, 22.41], [4.121, 9.356, 23.513], [2.375, 5.256, 23.945], [8.13, 6.641, 15.037], [8.535, 9.221, 13.174], [0.619, 8.097, 21.929], [7.683, 7.736, 19.637], [9.429, 2.545, 16.419], [9.636, 6.515, 16.476], [5.875, 5.255, 23.939], [0.62, 2.847, 21.934], [5.389, 0.577, 17.62], [7.337, 0.246, 17.458], [5.873, 1.439, 22.415], [9.373, 2.811, 23.887], [2.37, 8.063, 23.884], [5.872, 0.003, 23.942], [2.373, 0.005, 23.943], [4.122, 0.324, 22.123], [7.622, 2.847, 21.931], [5.959, 5.599, 16.149], [0.578, 1.962, 19.63], [7.726, 2.997, 19.809], [4.31, 0.944, 19.401], [1.095, 9.368, 17.73], [4.049, 5.621, 18.341], [8.077, 2.088, 17.975], [0.622, 9.352, 23.514], [7.623, 9.351, 23.512], [9.373, 0.002, 23.943], [7.71, 9.563, 18.947], [2.458, 6.35, 20.327], [6.177, 4.041, 19.039], [5.152, 4.091, 17.27], [9.373, 6.844, 20.26], [7.623, 0.322, 22.125], [3.999, 7.571, 19.407], [6.554, 7.513, 16.054], [9.372, 8.06, 23.881], [0.391, 5.448, 19.775], [0.392, 0.011, 19.064], [7.624, 4.105, 23.512], [5.886, 6.999, 20.18], [9.371, 5.254, 23.941], [4.097, 9.519, 19.483], [0.623, 4.104, 23.518], [1.988, 9.893, 13.28], [5.871, 2.814, 23.883], [0.512, 5.963, 17.884], [0.623, 0.32, 22.124], [0.624, 5.569, 22.125], [2.371, 2.814, 23.888], [9.374, 6.688, 22.412], [4.114, 8.099, 21.929], [9.256, 1.626, 20.37], [4.121, 5.573, 22.124], [5.964, 1.574, 20.287], [7.941, 7.172, 17.654], [2.432, 0.198, 17.104], [7.61, 0.423, 13.998], [0.516, 2.364, 17.583], [0.734, 6.309, 15.26], [2.76, 8.142, 15.494], [1.583, 3.864, 19.621], [3.88, 2.685, 18.254], [3.638, 4.241, 20.038], [2.516, 6.205, 16.683], [3.348, 0.949, 12.771], [8.955, 4.486, 16.26], [10.456, 4.534, 13.031], [3.77, 1.018, 14.932], [6.353, 3.121, 15.784], [7.177, 6.954, 12.356], [2.452, 2.335, 16.312], [8.042, 1.712, 11.648], [2.374, 7.948, 18.182], [4.176, 9.698, 16.201], [7.263, 4.58, 14.706], [1.115, 8.161, 14.112], [8.682, 0.73, 15.911]]}, "structure_after_r2SCAN": {"cell_angstrom": [10.5, 10.5, 29.0], "elements": "O O O O Si O O Si Si Si O O Si O O O O Si Si O O O O O Si Si O Si O O O O O Si Si Si O Si Si Si Si O O O O O O Si O O O O O O O O O O Si Si Si O O Si O O Si O O O Si O O O Hf O O Hf O O O Hf O O Hf O Hf Hf O O O O Hf Hf Hf O O O Hf Hf O O O O O O O Hf Hf Hf Hf O O Hf Hf O O O O Hf O O Hf Hf O Hf O Hf O O O Hf O O O O O O Hf O O O O O O Y O O O O O Y Y Ce O O O O O Y O O Ce Ce Ce O", "tags": "0100101111100111011011101001101010000000011100100110101000010000011011102121121212222122211211122112222222111111122211111211211212121212222212111111111111111111111111", "positions_angstrom": [[6.782, 2.084, 7.295], [8.781, 8.32, 10.617], [2.41, 1.189, 8.092], [6.141, 0.869, 5.055], [0.486, 5.94, 12.092], [6.708, 7.78, 6.323], [4.306, 9.324, 9.351], [10.36, 3.108, 13.452], [9.773, 5.013, 9.506], [4.93, 7.917, 9.888], [5.116, 8.035, 17.182], [4.824, 8.987, 5.176], [7.979, 6.825, 6.741], [6.059, 3.253, 11.513], [4.55, 6.425, 9.375], [0.4, 5.607, 10.51], [10.348, 5.186, 7.977], [3.066, 10.495, 9.284], [8.005, 7.387, 9.551], [9.706, 1.882, 7.697], [10.367, 8.611, 16.163], [4.772, 7.953, 11.522], [8.367, 5.803, 9.827], [5.014, 4.557, 7.492], [6.444, 1.704, 11.218], [10.426, 5.354, 6.361], [1.465, 5.712, 5.909], [9.486, 2.142, 10.92], [1.924, 9.366, 9.227], [2.702, 5.34, 8.187], [9.46, 3.484, 10.027], [10.083, 3.88, 5.805], [0.062, 2.161, 12.135], [9.359, 0.531, 8.532], [7.016, 2.098, 5.682], [4.957, 0.007, 5.783], [5.346, 5.989, 5.233], [6.513, 0.741, 8.152], [1.21, 9.049, 7.815], [5.143, 7.518, 5.843], [9.977, 2.309, 6.151], [6.506, 7.938, 9.531], [9.82, 7.019, 12.56], [0.722, 2.662, 14.731], [9.336, 6.486, 5.866], [7.905, 10.429, 8.17], [3.272, 0.912, 10.56], [2.366, 6.455, 7.06], [0.948, 1.643, 5.816], [5.828, 0.78, 12.395], [6.184, 1.216, 9.686], [7.331, 5.355, 6.931], [8.823, 2.857, 14.004], [8.602, 1.874, 5.342], [4.098, 4.024, 10.131], [1.222, 7.476, 7.605], [6.362, 3.542, 5.282], [3.753, 7.246, 6.706], [2.174, 0.802, 6.496], [5.571, 7.055, 12.604], [5.979, 4.816, 6.212], [10.334, 9.829, 8.091], [5.356, 10.391, 7.381], [4.13, 4.898, 8.808], [1.809, 9.721, 6.468], [1.807, 6.721, 12.505], [4.644, 4.062, 11.685], [3.577, 0.885, 5.675], [9.76, 0.844, 10.042], [5.139, 5.46, 12.412], [8.549, 7.961, 12.191], [8.545, 7.534, 8.061], [7.638, 5.656, 21.846], [9.414, 4.239, 19.388], [2.386, 6.775, 22.142], [3.441, 4.34, 15.896], [3.614, 3.239, 12.582], [9.388, 1.523, 22.144], [5.475, 7.603, 14.104], [7.636, 8.182, 21.654], [6.661, 9.714, 15.565], [4.136, 4.191, 23.242], [4.128, 2.934, 21.659], [5.886, 8.147, 23.605], [2.386, 1.526, 22.144], [2.496, 1.53, 20.021], [5.888, 6.773, 22.137], [4.135, 9.44, 23.24], [2.389, 5.341, 23.672], [8.182, 6.743, 14.821], [8.621, 9.27, 13.103], [0.633, 8.181, 21.656], [7.708, 7.826, 19.421], [9.439, 2.638, 16.245], [9.689, 6.593, 16.268], [5.889, 5.339, 23.666], [0.634, 2.932, 21.661], [5.404, 0.704, 17.381], [7.349, 0.357, 17.263], [5.887, 1.524, 22.142], [9.387, 2.896, 23.614], [2.384, 8.148, 23.612], [5.886, 0.088, 23.669], [2.387, 0.09, 23.67], [4.136, 0.409, 21.85], [7.636, 2.931, 21.658], [6.026, 5.684, 15.922], [0.588, 2.068, 19.414], [7.755, 3.12, 19.573], [4.323, 1.051, 19.18], [1.087, 9.459, 17.523], [4.08, 5.72, 18.077], [8.067, 2.211, 17.738], [0.636, 9.437, 23.241], [7.637, 9.436, 23.239], [9.387, 0.086, 23.67], [7.706, 9.646, 18.716], [2.479, 6.455, 20.049], [6.186, 4.147, 18.803], [5.181, 4.196, 17.03], [9.398, 6.92, 19.992], [7.637, 0.407, 21.852], [4.037, 7.665, 19.152], [6.634, 7.611, 15.89], [9.386, 8.145, 23.608], [0.446, 5.541, 19.537], [0.402, 0.114, 18.84], [7.638, 4.19, 23.239], [5.911, 7.074, 19.923], [9.385, 5.339, 23.668], [4.152, 9.62, 19.15], [0.637, 4.188, 23.245], [1.892, 10.089, 13.104], [5.885, 2.899, 23.61], [0.581, 6.069, 17.647], [0.637, 0.405, 21.851], [0.638, 5.654, 21.852], [2.385, 2.898, 23.616], [9.388, 6.773, 22.139], [4.128, 8.184, 21.656], [9.247, 1.714, 20.1], [4.135, 5.658, 21.851], [5.996, 1.662, 20.017], [8.009, 7.246, 17.442], [2.415, 0.283, 16.901], [7.651, 0.479, 13.862], [0.528, 2.476, 17.383], [0.756, 6.412, 15.024], [2.798, 8.252, 15.232], [1.632, 3.957, 19.373], [3.912, 2.785, 18.016], [3.688, 4.351, 19.788], [2.557, 6.3, 16.409], [3.347, 1.048, 12.707], [8.995, 4.592, 16.057], [10.553, 4.611, 12.932], [3.807, 1.08, 14.803], [6.418, 3.209, 15.549], [7.184, 7.052, 12.24], [2.484, 2.43, 16.163], [8.045, 1.741, 11.606], [2.431, 8.072, 17.893], [4.189, 9.755, 16.104], [7.329, 4.683, 14.488], [1.103, 8.3, 13.919], [8.728, 0.806, 15.737]]}, "run_times": ["melt and quench of 2 cells with the learned potential PET-MAD, 64 runs (166 atoms): 2,122 to 6,489 s each on 4 vCPUs (AMD EPYC, Intel Xeon).", "r²SCAN relaxation, 128 runs (166 atoms): 437 to 18,633 s each on 16 vCPUs (AMD EPYC, Intel Xeon).", "HSE06 single point, 4 runs (166 atoms): 492 to 839 s each on 16 vCPUs (AMD EPYC)."]}